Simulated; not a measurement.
{"formula": "C12H15FN2O4", "space_group": "C2", "property": "orbital make-up of the electronic states", "method": {"name": "r²SCAN+rVV10, with Löwdin's projections of the states", "program": "our DFT code", "known_error": "In our tests on 61 crystals, our DFT code and VASP agreed within 0.05 eV on a centre and 1 point on a share nine times in ten, but another choice of orbitals often changes a share by 10 to 60% of itself, and typically moves a centre by 0.1 eV, or by 0.3 for an early metal's d and 0.7 for a metal's p."}, "notes": ["Our DFT code projects the states on free atoms' orbitals, made orthogonal by Löwdin's method, and our own script averages over energy, so counts and shares are approximate.", "A shell's centre is the mean energy of the middle 80% of its filled states, over all its element's atoms, and its marks are the means around their 10% and 90% points. Its count includes its share of the bonds, so a formally empty shell has one too.", "Energies are from the valence-band top, and states are counted down to −12 eV. A shell may have gaps between its marks, so its centre is a mean and needn't be a level. Weight in a distant band can pull a mark far out, and the centre too.", "The shares of the highest filled and the lowest empty state are means over any states that are degenerate with them. Those within 0.3 eV can differ, since a flatter band nearby can outweigh that state.", "The rest of the states lies in shells that aren't named, such as most elements' outer s, or in no orbital, as between the atoms.", "The remaining notes are on the crystal's structure and ground state.", "In a crystal of molecules, the gap in r²SCAN+rVV10 was typically 35 to 45% narrower than by G₀W₀ in our tests."], "caution": "Some of these results are doubtful; see the notes after them.", "structure": {"cell": {"a": 19.921, "b": 8.346, "c": 6.781, "beta": 97.27}, "sites": [["C", "4c", 0.0029, 0, 0.2697], ["C", "4c", 0.0376, 0.7109, 0.2421], ["C", "4c", 0.0542, 0.8843, 0.2365], ["C", "4c", 0.0882, 0.2124, 0.2664], ["C", "4c", 0.1166, 0.9392, 0.2128], ["C", "4c", 0.1219, 0.4059, 0.7765], ["C", "4c", 0.1526, 0.5726, 0.8197], ["C", "4c", 0.1766, 0.6507, 0.6359], ["C", "4c", 0.2074, 0.5631, 0.9922], ["C", "4c", 0.2038, 0.1491, 0.2087], ["C", "4c", 0.2276, 0.092, 0.0199], ["C", "4c", 0.2477, 0.5959, 0.6128], ["H", "4c", 0.0108, 0.6846, 0.8453], ["H", "4c", 0.0102, 0.246, 0.6938], ["H", "4c", 0.0326, 0.673, 0.3938], ["H", "4c", 0.0707, 0.4113, 0.5095], ["H", "4c", 0.0764, 0.6368, 0.1883], ["H", "4c", 0.1104, 0.3536, 0.9162], ["H", "4c", 0.1115, 0.6486, 0.8609], ["H", "4c", 0.1337, 0.8592, 0.6674], ["H", "4c", 0.1435, 0.6139, 0.5019], ["H", "4c", 0.1574, 0.859, 0.1859], ["H", "4c", 0.1581, 0.3274, 0.7153], ["H", "4c", 0.1924, 0.5277, 0.1344], ["H", "4c", 0.19, 0.0798, 0.8902], ["H", "4c", 0.2024, 0.2797, 0.2105], ["H", "4c", 0.2495, 0.4661, 0.5908], ["O", "4c", 0.0562, 0.9691, 0.7077], ["O", "4c", 0.0598, 0.4122, 0.6465], ["O", "4c", 0.1033, 0.3553, 0.2918], ["O", "4c", 0.1787, 0.82, 0.6515], ["N", "4c", 0.0241, 0.1584, 0.2762], ["N", "4c", 0.134, 0.0981, 0.2246], ["F", "4c", 0.2324, 0.1661, 0.5585]], "relaxed_in": "r²SCAN+rVV10", "starting_structure": "a measured one from the Crystallography Open Database"}, "values": {"filled_shells": {"C 2p": {"electrons_per_atom": 2.6, "centre_eV": -5.12, "lower_mark_eV": -9.2, "upper_mark_eV": -1.3}, "H 1s": {"electrons_per_atom": 0.6, "centre_eV": -5.44, "lower_mark_eV": -9.7, "upper_mark_eV": -2.0}, "O 2p": {"electrons_per_atom": 4.7, "centre_eV": -3.38, "lower_mark_eV": -7.5, "upper_mark_eV": -0.7}, "N 2p": {"electrons_per_atom": 3.4, "centre_eV": -5.75, "lower_mark_eV": -10.7, "upper_mark_eV": -1.1}, "F 2p": {"electrons_per_atom": 5.3, "centre_eV": -4.74, "lower_mark_eV": -8.0, "upper_mark_eV": -2.3}}, "shares_within_0.3_eV_of_the_valence_band_top_percent": {"C 2p": 50, "O 2p": 26, "N 2p": 16, "H 1s": 7, "the rest": 2}, "shares_within_0.3_eV_of_the_conduction_band_bottom_percent": {"C 2p": 67, "N 2p": 15, "O 2p": 11, "H 1s": 1, "the rest": 6}, "shares_of_the_highest_filled_state_percent": {"C 2p": 49, "O 2p": 22, "N 2p": 20, "H 1s": 7, "F 2p": 1, "the rest": 2}, "shares_of_the_lowest_empty_state_percent": {"C 2p": 68, "N 2p": 17, "O 2p": 9, "H 1s": 1, "the rest": 6}}, "ground_state": {"method": "r²SCAN+rVV10", "program": "our DFT code", "energy_above_hull_meV_per_atom": 212, "magnetic_order": "none"}, "notes_on_the_results": {"notes": ["What a shell has below the lowest energy that is counted, as in the 2s bands of N, O and F, is left out, so its count can be short. That limit may run through a band here, so the marks and centres of N 2p may depend on it."]}, "run_times": {"this_property": ["Our DFT code, r²SCAN+rVV10 single point with density of states (68 atoms, 4×4×4 k-mesh, 576-point k-mesh for the density of states): 3.4 min on 16 vCPUs (AMD EPYC)."]}}